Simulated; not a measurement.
{"formula": "K2IrTa3O12", "space_group": "R-3m", "property": "relaxed structure and formation energy", "method": {"name": "r²SCAN", "program": "The DFT code, and the DFT code for spin–orbit coupling, in r²SCAN's locally collinear form", "known_error": "On oxides and halides in our tests, it missed measured formation enthalpies by 0.07 eV per atom and volumes by 1% on average. Its competing phases and elements may have used any of our builds. Put on one zero, their energies agreed within 0.13 meV per atom in nine of ten, but about one magnetic run in fifty ended in another state."}, "notes": ["A learned potential took the relaxation's first steps, and DFT finished it. No distortion of lower symmetry was looked for, except any that an order of spins or orbitals brings, so the crystal may be unstable against one.", "The hull is built from a list of measured and predicted phases of these elements, in the same method. Most of those were relaxed by a learned potential and then loosely by DFT, which in a few left the potential's cell as it was.", "In our tests the cohesive energies of 22 transition metals missed by 0.4 eV per atom on average, and a compound carries its elements' errors in proportion.", "The states at the Fermi level are averaged over about 0.1 eV.", "A label such as O1 counts that element's sites, in the structure's order.", "The formation energy is relative to bcc K, fcc Ir, bcc Ta and O₂ molecules.", "Our list of phases has no other structure of this formula, so none was compared.", "Without a U, r²SCAN can turn an insulating oxide or halide with moments into a metal.", "The magnetic orders were compared without spin–orbit coupling, which is strong on Ir, and can change which is lowest.", "r²SCAN can give a metal moments that are too large, or that the real one lacks, and can choose the wrong order."], "caution": "Some of these results are doubtful; see the notes after them.", "structure": {"cell": {"a": 7.358, "c": 17.854}, "sites": [["K", "6c", 0, 0, 0.3922], ["Ir", "3a", 0, 0, 0], ["Ta", "9d", 0.5, 0, 0.5], ["O", "18h", 0.1213, 0.8787, 0.94], ["O", "18h", 0.1266, 0.8734, 0.1887]], "relaxed_in": "r²SCAN", "before_relaxation": {"source": "a calculated one from the Alexandria database", "space_group": "R-3m", "cell": {"a": 7.435, "c": 18.054}, "sites": [["K", "6c", 0, 0, 0.3899], ["Ir", "3a", 0, 0, 0], ["Ta", "9d", 0.5, 0, 0.5], ["O", "18h", 0.1217, 0.8783, 0.9397], ["O", "18h", 0.1263, 0.8737, 0.1885]]}}, "values": {"formation_energy_eV_per_atom": -2.316, "energy_above_hull_meV_per_atom": 85, "cohesive_energy_eV_per_atom": 6.03, "band_gap_eV": 0.0, "states_at_fermi_level_per_eV_per_atom": 0.29, "unenhanced_sommerfeld_coefficient_mJ_per_K2_per_mol_of_atoms": 0.69, "density_g_per_cm3": 5.98, "volume_Å3_per_atom": 15.5, "magnetic_order": "ferromagnetic", "kind_of_order_is_decided_in_this_method": false, "net_moment_μB_per_formula_unit": 2.0, "formation_energy_with_spin_orbit_eV_per_atom": -2.322, "band_gap_with_spin_orbit_eV": 0.0, "states_at_fermi_level_with_spin_orbit_per_eV_per_atom": 0.14, "dimensions_of_bonding": 3, "is_polar": false, "nearest_neighbours_Å": {"Ir–O": 1.88, "Ta–O": 1.96, "K–O": 3.05}, "neighbours": {"K": "9 O (3 at 3.05, 3 at 3.44 and 3 at 3.51 Å) [6 more O at 3.72 Å]", "Ir": "6 O at 1.88 Å [IrO₆ octahedron]", "Ta": "6 O (4 at 1.96 and 2 at 1.99 Å) [TaO₆ octahedron]", "O1": "1 Ir at 1.88 Å, 1 Ta at 1.99 Å (Ir–O–Ta 142°) and 1 K at 3.44 Å", "O2": "2 Ta at 1.96 Å (140° apart) and 2 K at 3.05 and 3.51 Å"}, "shortest_distances_of_other_pairs_Å": {"Ir–Ta": 3.66, "Ta–Ta": 3.68, "K–K": 3.85}, "lowest_mixture_of_other_formulas": [{"formula": "K2Ta4O11", "space_group": "R-3c", "share_of_atoms": 0.472, "formation_energy_eV_per_atom": -3.022, "structure_is_from": "the Materials Project"}, {"formula": "KTaO3", "space_group": "Pm-3m", "share_of_atoms": 0.278, "formation_energy_eV_per_atom": -2.928, "structure_is_from": "the Materials Project"}, {"formula": "IrO2", "space_group": "P4_2/mnm", "share_of_atoms": 0.167, "formation_energy_eV_per_atom": -0.949, "structure_is_from": "the Materials Project"}, {"formula": "O2", "space_group": "C2/m", "share_of_atoms": 0.083, "formation_energy_eV_per_atom": -0.028, "structure_is_from": "the Materials Project"}], "energy_above_that_mixture_meV_per_atom": 85}, "notes_on_the_results": {"notes": ["The values with spin–orbit coupling rest on a further run, with no atom moved and the spins started along c. All the others leave it out. The states vary steeply with energy near the Fermi level, so their average can be far from the density at that level itself.", "Through its 6 O, Ir shares corners with 6 Ta. Through its 6 O, Ta shares corners with 2 Ir and 4 Ta (Ta–O–Ta 140°). That count leaves out K.", "The magnetic order is undecided, since the lowest states are too close to rank with confidence.", "The Ir ions lie on a symmetry axis and, by a rough count from the net moment, may have their d level partly filled. Uniform strains that split it led to no clearly lower state, but no run started from a Jahn–Teller distortion that alternates from ion to ion. So r²SCAN could have missed a gap that needs such a distortion, or an order of the orbitals or charges.", "Its Fermi level lies about 0.2 eV below a gap of about 0.4 eV, with 1 hole between them for every 18 atoms.", "With spin–orbit coupling any gap is at most 0.03 eV.", "With spin–orbit coupling, Ir's spin density can point many ways within each atom, and r²SCAN has no unique form for that. The run with it takes the locally collinear form, which follows the spin's direction at each point. The gap and Ir's spin can depend strongly on that choice, and on the code. The projected form, which is the DFT code's default and takes only the spin along one axis, tends to give narrower gaps, and the multicollinear form wider ones. None is known to be the most accurate. We haven't tested this form's energies or densities of states against another code."]}, "run_times": {"relaxation_and_ground_state": ["The learned potential PET-MAD, first guess at the structure, which DFT may not use (18 atoms): 15 s on 4 vCPUs (AMD EPYC).", "r²SCAN single point, 7 runs (18 atoms): from 8 s (4×4×4 k-mesh, light settings) to 18 s (4×4×4 k-mesh, spin-polarised, light settings) on 4 vCPUs (Intel Xeon), summing to 99 s.", "r²SCAN single point, 17 runs (spin-polarised): from 9 s (18 atoms, 4×4×4 k-mesh, light settings) to 4.4 min (72 atoms, 128 k-points) on 16 vCPUs, summing to 14 min.", "r²SCAN relaxation, 5 runs (spin-polarised): from 10 s (18 atoms, 5×5×5 k-mesh, 6 steps) to 3.5 min (36 atoms, 108 k-points, 8 steps) on 16 vCPUs, summing to 6.8 min.", "r²SCAN single point with band energies, 3 runs (18 atoms, 8×8×8 k-mesh, spin-polarised): from 14 s (bands at 28 k-points) to 29 s (bands at 101 k-points) on 16 vCPUs, summing to 68 s.", "r²SCAN single point (18 atoms, 4×4×4 k-mesh, with the density of states on a finer mesh, spin-polarised): 33 s on 16 vCPUs (Intel Xeon).", "r²SCAN+SOC single point (18 atoms, 4×4×4 k-mesh, with the density of states on a finer mesh): 5.8 min on 16 vCPUs (Intel Xeon).", "r²SCAN+SOC single point with band energies (18 atoms, 4×4×4 k-mesh, bands at 15 k-points, with a search for the band edges over many further k-points): 82 s on 16 vCPUs (Intel Xeon).", "Together these used 8.0 vCPU-hours."]}}